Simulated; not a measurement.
{"property": "how strain changes a hop's barrier", "host": "zinc-blende BN", "formula": "BN", "defect": "an interstitial K", "symbol": "K_i", "method": "Plane-wave PAW DFT, in a supercell of 256 sites with one k-point away from Γ, Gaussian smearing of 0.01 eV and no symmetry, at 0 K and without vibrations, dispersion or spin–orbit coupling. The starts are the lowest form and the highest saddle of the lowest path for long-range travel that a search with elastic bands had found in r²SCAN, without strain and with an older build. r²SCAN relaxed the atoms to 0.005 eV/Å without strain, and to 0.01 at each strain of the series. The saddle, to twice those forces, came from a minimum-mode search that tested its curvature and order once but not its ends, and was mostly followed by relaxations across that mode and our own Newton steps along it. HSE06 and PBEsol each moved the atoms again, without strain. Each method has its own lattice and elastic constants, and its cutoff's middle is 570 eV in r²SCAN, 510 eV in HSE06 and 510 eV in PBEsol. Each relaxed cell was searched for lower electronic states. A strained one starts from the unstrained structure and magnetic order, so another form may come lower under strain. Dipoles come from the stress less the perfect supercell's, averaged over the defect's own symmetry. Charged formation energies have Kumagai and Oba's correction, with r²SCAN's static permittivity and its slope in the strain. Their dipoles take the band edge's own slope, in place of the program's estimated offset. A barrier is a plain difference of energies.", "known_error": "This kind missed its check against measurements. The main methods missed five measured migration volumes, all small, by 93% of their mean size on average. Only one was in a host with a gap, germanium, where r²SCAN has the right sign but over twice the size. No saddle's anisotropy was checked. A migration volume can depend on the supercell's size, mostly in oxides and Ge. In r²SCAN a larger supercell changed 13 of 77 migration volumes by over 10% and 0.5 Å³, with a median of 19% among those. Ten of them were among the 32 in oxides, and two among the five in Ge.", "definitions": "Strain and stress are positive in tension. The conventional cell's a lies along x and its b in the plane of x and y, and tensors are listed as xx, yy, zz, yz, xz and xy. The elastic dipole is minus the formation energy's slope in the strain, with the atoms' chemical potentials fixed. The relaxation volume is that energy's slope in the pressure, where 1 Å³ is 6.24 meV/GPa. It's the crystal's change of volume at a fixed number of sites. An atom's listed neighbours are only its nearest, and may leave out bonds that are over about a tenth longer. A charged defect's values depend on where its electrons go, and have the Fermi level tied to the valence band's top unless they name the conduction band. Where a strain splits either edge, dipoles and slopes take its mean. The barrier is the saddle's energy over the lowest form's, which needn't lie beside it, and leaves out the defect's formation. The migration dipole is the saddle's less the mean over the lowest form's orientations, and a positive migration volume means that pressure raises the barrier. Under biaxial strain the crystal is a film on the named plane with a free face, and under uniaxial stress a bar along the named direction with free sides, both by linear elasticity. Slopes are for the printed orientation under each equivalent plane or direction. The series takes at each sign the one that lowers the energy most, as if the defect could turn, and does so for the form and the saddle separately, so it gives the easiest copy of this hop, which needn't be enough for long-range travel. The barrier's slopes hold only while a strain splits the lowest form's orientations by less than kT.", "notes": ["Another form lay within 0.15 eV of the lowest, and could fall below it under strain.", "This charge needn't be the stable one at a given Fermi level."], "host_crystal": {"space_group": "F-43m", "a_b_c_Å": {"r²SCAN": [3.61, 3.61, 3.61], "HSE06": [3.596, 3.596, 3.596], "PBEsol": [3.606, 3.606, 3.606]}, "volume_per_atom_Å3": {"r²SCAN": 5.88, "HSE06": 5.81, "PBEsol": 5.86}, "bulk_modulus_GPa": {"r²SCAN": 390, "HSE06": 404, "PBEsol": 386}, "elastic_constants_in_r²SCAN_GPa": {"C11": 823, "C12": 174, "C44": 467}, "band_gap_eV": {"r²SCAN": 5.0, "HSE06": 5.8, "PBEsol": 4.29}, "gap_under_pressure_meV_per_GPa": {"r²SCAN": 3.3, "HSE06": 3.3, "PBEsol": 2.7}}, "lowest_form": {"charge": 1, "net_spin_μB": 0, "structure_in_r²SCAN": {"point_group_within_0.04_Å": "3m", "in_words": "One K lies between the sites, with 1 B at 1.61 Å, 1 N at 1.70 Å, 3 N at 2.13 Å and 3 B at 2.24 Å. One B lies between the sites, with 3 N at 1.56 Å and 1 K at 1.61 Å. One N lies between the sites, with 3 B at 1.52 Å and 1 K at 1.70 Å. A site of B, which in the perfect crystal has 4 neighbours at a mean 1.56 Å, is empty, with 3 N at 1.73 Å from its middle. A site of N, which in the perfect crystal has 4 neighbours at a mean 1.56 Å, is empty, with 3 B at 1.71 Å from its middle.", "nearest_atoms_Å": ["B -0.96 0.96 -0.96", "K -0.03 0.03 -0.03", "N 0.95 -0.95 0.95", "B -0.32 -1.54 1.54", "B 1.54 0.32 1.54", "B 1.54 -1.54 -0.32", "N -1.51 1.51 0.39", "N -1.51 -0.39 -1.51", "N 0.39 1.51 -1.51"]}, "Bader_charges_and_volumes_in_r²SCAN": "K +0.37 e and 9.1 Å³; B +2.13 e and 1.7 Å³; N -1.94 e and 8.2 Å³; the perfect host's B +2.26 e and 1.5 Å³; the perfect host's N -2.26 e and 10.3 Å³", "elastic_dipole_eV": {"r²SCAN": [47.4, 47.4, 47.4, -27.2, 27.2, -27.2], "HSE06": [47.1, 47.1, 47.1, -27.1, 27.1, -27.1], "PBEsol": [44.9, 44.9, 44.9, -25.8, 25.8, -25.8]}, "relaxation_volume_Å3": {"r²SCAN": 19.5, "HSE06": 18.7, "PBEsol": 18.6}, "relaxation_volume_with_the_Fermi_level_at_the_conduction_band_Å3": {"r²SCAN": 20.0, "HSE06": 19.2, "PBEsol": 19.1}}, "saddle": {"charge": 1, "net_spin_μB": 0, "structure_in_r²SCAN": {"point_group_within_0.04_Å": "m", "in_words": "One K lies between the sites, with 1 B at 1.72 Å, 1 N at 1.82 Å, 1 B at 1.90 Å, 4 N at 2.06 to 2.20 Å and 2 B at 2.20 Å. One B lies between the sites, with 1 N at 1.44 Å, 2 N at 1.60 Å and 1 K at 1.72 Å. One N lies between the sites, with 2 B at 1.40 Å and 1 K at 1.82 Å. A site of B, which in the perfect crystal has 4 neighbours at a mean 1.56 Å, is empty, with 3 N at 1.60 to 1.75 Å from its middle. A site of N, which in the perfect crystal has 4 neighbours at a mean 1.56 Å, is empty, with 3 B at 1.70 to 1.80 Å from its middle. The host's other largest moves are B by 0.34 Å.", "nearest_atoms_Å": ["B -0.95 0.95 -0.78", "K 0.25 -0.25 -0.54", "N 0.71 -0.71 1.16", "B -0.41 -1.42 1.62", "B 1.42 0.41 1.62", "N -1.40 1.40 0.51", "N 0.36 1.59 -1.43", "N -1.59 -0.36 -1.43", "B 1.58 -1.58 -0.28", "B 1.35 0.50 -2.28", "N 0.49 -2.31 -1.27", "N 2.31 -0.49 -1.27", "B -0.50 -1.35 -2.28"]}, "Bader_charges_and_volumes_in_r²SCAN": "K +0.38 e and 8.7 Å³; B +2.22 e and 1.6 Å³; N -1.99 e and 9.0 Å³", "elastic_dipole_eV": {"r²SCAN": [50.5, 50.5, 57.4, -20.8, 20.8, -19.0], "HSE06": [50.1, 50.1, 57.7, -19.4, 19.4, -18.9], "PBEsol": [47.9, 47.9, 54.1, -20.1, 20.1, -17.5]}, "relaxation_volume_Å3": {"r²SCAN": 21.7, "HSE06": 20.9, "PBEsol": 20.7}, "relaxation_volume_with_the_Fermi_level_at_the_conduction_band_Å3": {"r²SCAN": 22.2, "HSE06": 21.4, "PBEsol": 21.2}}, "hop": {"largest_moves_between_its_ends": "K by (0.4, -0.4, -0.4) Å", "barrier_eV": {"r²SCAN": 1.47, "HSE06": 1.56, "PBEsol": 1.48}, "migration_dipole_eV": {"r²SCAN": [3.1, 3.1, 10.0, -20.8, 20.8, -19.0], "HSE06": [3.0, 3.0, 10.6, -19.4, 19.4, -18.9], "PBEsol": [3.0, 3.0, 9.2, -20.1, 20.1, -17.5]}, "migration_volume_Å3": {"r²SCAN": 2.2, "HSE06": 2.2, "PBEsol": 2.1}, "slopes_of_the_barrier": {"meV_per_%_of_biaxial_strain": {"(0 0 1)": {"r²SCAN": -19, "HSE06": -14, "PBEsol": -18}, "(0 1 0), (1 0 0)": {"r²SCAN": -118, "HSE06": -123, "PBEsol": -108}}, "meV_per_%_of_strain_under_uniaxial_stress": {"[1 1 0]": {"r²SCAN": 180, "HSE06": 181, "PBEsol": 163}, "[1 -1 0]": {"r²SCAN": -199, "HSE06": -194, "PBEsol": -182}, "[1 0 -1], [0 1 1]": {"r²SCAN": 148, "HSE06": 130, "PBEsol": 144}, "[0 1 -1], [1 0 1]": {"r²SCAN": -266, "HSE06": -254, "PBEsol": -254}}}, "classical_rates_with_an_assumed_prefactor_of_1e13_per_s": {"at_400_°C": {"log10_of_hops_per_s": {"r²SCAN": 2.0, "HSE06": 1.3, "PBEsol": 1.9}, "factor_at_1_GPa_of_pressure": {"r²SCAN": 0.79, "HSE06": 0.79, "PBEsol": 0.8}, "range_of_the_methods_in_decades": 0.7}}}, "agreement_of_the_methods": "Each of the defect's volumes and slopes has 3 methods. Of the 11 that aren't close to zero, they agree on every sign, and their range is a median 5% of the largest size.", "series_in_r²SCAN": {"hydrostatic_pressure": {"volume_change_%": [-1.5, 0.0, 1.5], "pressure_GPa": [6.04, 0.0, -5.69], "lowest_form": {"mean_distance_from_K_to_its_1_nearest_B_Å": [1.603, 1.609, 1.615]}, "saddle": {"mean_distance_from_K_to_its_2_nearest_B_Å": [1.796, 1.807, 1.817]}, "barrier_eV": [1.547, 1.466, 1.385]}, "biaxial_strain_on_(0 0 1)_unless_another_is_named": {"strain_%": [-2.0, -1.0, 0.0, 1.0, 2.0], "stress_GPa": [-19.91, -9.59, 0.0, 8.9, 17.17], "volume_change_per_unit_strain": 1.58, "lowest_form": {"mean_distance_from_K_to_its_1_nearest_B_Å": [1.597, 1.603, 1.609, 1.616, 1.623]}, "saddle": {"plane": ["(0 0 1)", "(0 0 1)", null, "(0 1 0)", "(0 1 0)"], "mean_distance_from_K_to_its_2_nearest_B_Å": [1.781, 1.793, 1.807, 1.816, 1.828]}, "barrier_eV": [1.496, 1.483, 1.466, 1.349, 1.232]}, "uniaxial_stress_along_[1 1 0]_unless_another_is_named": {"strain_%": [-1.0, 0.0, 1.0], "stress_GPa": [-9.6, 0.0, 8.99], "volume_change_per_unit_strain": 0.79, "lowest_form": {"direction": ["[1 1 0]", null, "[1 -1 0]"], "mean_distance_from_K_to_its_1_nearest_B_Å": [1.608, 1.609, 1.614]}, "saddle": {"direction": ["[1 1 0]", null, "[0 1 -1]"], "mean_distance_from_K_to_its_2_nearest_B_Å": [1.807, 1.807, 1.814]}, "barrier_eV": [1.557, 1.466, 1.461]}}, "run_times": ["r²SCAN relaxation and search for lower states of the perfect supercell, in the DFT code (256 atoms): 100 s on 8 vCPUs (AMD EPYC).", "r²SCAN relaxation and search for lower states, in the DFT code (257 atoms): 166 s on 8 vCPUs (AMD EPYC 9755).", "r²SCAN relaxations and searches for lower states under strain of the perfect supercell, in the DFT code, 6 runs (256 atoms): 153 to 380 s each on 8 vCPUs (AMD EPYC).", "r²SCAN relaxations and searches for lower states under strain, in the DFT code (257 atoms): 1,591 s on 8 vCPUs (Intel Xeon).", "r²SCAN saddle search and search for lower states, in the DFT code (257 atoms): 896 s on 8 vCPUs (AMD EPYC 9755).", "r²SCAN saddle searches and searches for lower states under strain, in the DFT code (257 atoms): 6,205 s on 8 vCPUs (Intel Xeon).", "HSE06 relaxation and search for lower states of the perfect supercell, in the DFT code (256 atoms): 29 s on one H200.", "HSE06 relaxation and search for lower states, in the DFT code (257 atoms): 28 s on one H100.", "HSE06 saddle search and search for lower states, in the DFT code (257 atoms): 88 s on one H100.", "PBEsol relaxation and search for lower states of the perfect supercell, in the DFT code (256 atoms): 63 s on 8 vCPUs (AMD EPYC).", "PBEsol relaxation and search for lower states, in the DFT code (257 atoms): 104 s on 8 vCPUs (AMD EPYC 9755).", "PBEsol saddle search and search for lower states, in the DFT code (257 atoms): 151 s on 8 vCPUs (AMD EPYC 9755)."]}